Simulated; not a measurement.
{"formula": "BeSiAsP", "space_group": "Cc", "property": "electric field gradients and quadrupole couplings", "method": {"name": "r²SCAN", "program": "dft", "known_error": "In our tests on 74 crystals, 83 quadrupole couplings of various elements lay typically 10% from the measured ones, and within 25% four times in five, though small ones can be far off."}, "notes": ["The gradients are for atoms at rest. Vzz is the tensor's principal value of largest size. A coupling is the size of eQVzz/h, for the isotope's tabulated quadrupole moment Q (Stone, IAEA, INDC(NDS)-0833, 2021).", "The remaining notes are on the crystal's structure and ground state.", "The gap in r²SCAN is typically 20 to 30% too narrow, by our tests."], "caution": "Some of these results are doubtful; see the notes after them.", "structure": {"cell": {"a": 7.389, "b": 7.39, "c": 6.372, "beta": 125.22}, "sites": [["Be", "4a", 0, 0.133, 0], ["Si", "4a", 0.0134, 0.3807, 0.4999], ["As", "4a", 0.124, 0.1164, 0.7501], ["P", "4a", 0.1392, 0.3685, 0.2499]], "relaxed_in": "r²SCAN", "starting_structure": "a calculated one from the Open Quantum Materials Database"}, "values": {"sites": {"Be": {"Vzz_1e21_V_per_m2": -0.087, "asymmetry": 0.87, "isotope": "9Be", "quadrupole_coupling_size_MHz": 0.112, "highest_NQR_line_MHz": 0.063}, "Si": {"Vzz_1e21_V_per_m2": 0.27, "asymmetry": 0.82}, "As": {"Vzz_1e21_V_per_m2": -17.0, "asymmetry": 0.7, "Vzz_axis": "at 33° to its shortest bond (to Be)", "isotope": "75As", "quadrupole_coupling_size_MHz": 128, "highest_NQR_line_MHz": 69.1}, "P": {"Vzz_1e21_V_per_m2": -6.68, "asymmetry": 0.81}}}, "ground_state": {"method": "r²SCAN", "program": "dft", "energy_above_hull_meV_per_atom": 4, "magnetic_order": "none"}, "notes_on_the_results": {"notes": ["By Löwdin's projections, As's p orbital along the axis of Vzz holds 1.34 electrons, and the two across it 1.11 each on average. These counts move charge from anions to cations, so they compare only between sites with like neighbours, and to about 0.03 electron. They can explain a change of tens of percent in a gradient, but no smaller one.", "Where the asymmetry is near 1, Vzz's sign and axis say little."]}, "run_times": {"this_property": ["r²SCAN single point with electric field gradients (8 atoms, 245 k-points): 5 s on 4 vCPUs (AMD EPYC).", "r²SCAN single point (8 atoms, 245 k-points): 24 s on 4 vCPUs (AMD EPYC).", "Together these used 1.9 vCPU-minutes."]}}